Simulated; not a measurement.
{"formula": "Pd5B2", "space_group": "C2/c", "property": "surface energy and work function", "of": {"face": "(1 1 0)", "terminations": ["PdB, with Pd at 0.14 Å beneath it as cut", "2 Pd, with PdB at 0.86 Å beneath it as cut"]}, "method": {"name": "r²SCAN on a slab", "program": "dft", "known_error": "In our r²SCAN tests, work functions were 0.2 eV too low on average and up to 0.7 (37 faces of 16 crystals), and five elements' mean surface energies within 21% of measurement; compounds' are untested."}, "notes": ["The surface stress is rough: in our test on one face of a metal, it went from 0.8 to 1.9 N/m with the mesh and the thickness.", "The cut breaks 50.5 Pd–Pd (2.78 to 3.07 Å) and 16.0 Pd–B (2.12 to 2.50 Å) bonds per nm², for the two new faces together.", "The slab's two sides differ, so its energy and stress are their means, and any pair of numbers is in the order of the terminations.", "The slab is bare and stoichiometric. A learned potential (PET-OMat) chose its cut and starting positions, from which r²SCAN relaxed it, with its middle held. A reconstruction may have been missed, and no other thickness was tried."], "values": {"mean_surface_energy_J_per_m2": 1.72, "work_function_eV": [4.69, 4.46], "mean_tensile_surface_stress_averaged_over_directions_N_per_m": 1.1, "outer_atoms_move_out_from_slab_middle_A": [{"Pd": -0.15, "B": -0.56}, {"Pd": -0.14}]}, "structure": {"cell": {"a": 12.864, "b": 4.961, "c": 5.492, "beta": 97.1}, "sites": [["Pd", "4e", 0, 0.0689, 0.25], ["Pd", "8f", 0.0961, 0.4089, 0.9193], ["Pd", "8f", 0.2121, 0.0709, 0.3149], ["B", "8f", 0.1145, 0.2015, 0.5782]], "relaxed_in": "r²SCAN", "starting_structure": "a measured one from the Crystallography Open Database", "slab": {"atoms": 42, "thickness_A": 13.9, "surface_cell": {"a": 5.49, "b": 6.89, "gamma": 96.6}}}, "ground_state": {"method": "r²SCAN", "program": "dft", "energy_above_hull_meV_per_atom": 8, "magnetic_order": "none"}, "notes_on_the_results": {"notes": ["Another cut of this face gives 1.71 J/m²."]}, "run_times": {"this_property": ["The learned potential PET-OMat, first guess at the structure, which DFT may not use (14 atoms): 7 s on 4 vCPUs (Intel Xeon).", "The learned potential PET-OMat, screening and relaxations of candidate slabs, 3 runs (at most 112 atoms): from 49 s (1 face) to 4.2 min (14 faces) on 16 vCPUs, summing to 6.3 min.", "r²SCAN relaxation in a fixed cell, 5 runs (cell with vacuum): from 91 s (28 atoms, 56 k-points, 3 steps) to 22 min (84 atoms, 24 k-points, 5 steps) on 16 vCPUs, summing to 41 min.", "r²SCAN single point, 10 runs: from 32 s (28 atoms, 88 k-points, cell with vacuum) to 5.5 min (84 atoms, 40 k-points, cell with vacuum) on 16 vCPUs, summing to 21 min.", "Together these used 18 vCPU-hours.", "These runs were for 5 cuts of its faces together."]}}